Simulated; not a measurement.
{"formula": "Sr2Ti6O11N2", "space_group": "Cm", "property": "dielectric response", "method": {"name": "r²SCAN perturbation theory, at 0 K", "program": "dft"}, "notes": ["The indices and the reflectance, at normal incidence, hold well below the gap and above the vibrations, and the polarisability is by Clausius and Mossotti's relation. A single permittivity is a mean over directions, and the single index and the reflectance follow from the mean electronic permittivity. The principal indices are listed lowest first, and the birefringence is their spread.", "Tensors have x along a and y in the plane of a and b, and a Born tensor is that of the atom at its site's listed position, with a row for each direction of the field. An element's sites are numbered in the structure's order.", "The listed frequencies are harmonic, at Γ and transverse, with each degenerate set given once. Stability away from Γ wasn't calculated.", "The static permittivity is for a cell that keeps its shape, so it leaves out any part from a piezoelectric strain.", "The remaining notes are on the crystal's structure and ground state.", "The gap in r²SCAN is typically 20 to 30% too narrow, by our tests."], "caution": "Some of these results are doubtful; see the notes after them.", "values": {"static_permittivity": 34.0, "electronic_permittivity": 5.48, "ionic_permittivity": 28.5, "refractive_index": 2.34, "principal_refractive_indices": [2.248, 2.371, 2.399], "birefringence": 0.152, "reflectance_below_the_gap": 0.161, "electronic_polarisability_Å3_per_formula_unit": 37.5, "static_permittivity_tensor": [[33.6, 0, -3.5], [0, 28.6, 0], [-3.5, 0, 39.8]], "electronic_permittivity_tensor": [[5.46, 0, 0.35], [0, 5.62, 0], [0.35, 0, 5.35]], "born_charges_e": [{"site": "Sr1", "mean": 2.76, "tensor": [[3.16, 0, -0.21], [0, 2.74, 0], [-0.09, 0, 2.39]]}, {"site": "Sr2", "mean": 2.71, "tensor": [[3.05, 0, 0.08], [0, 2.72, 0], [-0.11, 0, 2.35]]}, {"site": "Ti1", "mean": 5.23, "tensor": [[5.69, 0, -0.59], [0, 5.52, 0], [0.43, 0, 4.49]]}, {"site": "Ti2", "mean": 4.65, "tensor": [[3.17, 0, 0.76], [0, 4.68, 0], [0.56, 0, 6.1]]}, {"site": "Ti3", "mean": 5.6, "tensor": [[6.43, 0, 0.28], [0, 5.06, 0], [0.26, 0, 5.31]]}, {"site": "Ti4", "mean": 5.95, "tensor": [[5.55, 0, 0.88], [0, 7.13, 0], [0.21, 0, 5.18]]}, {"site": "Ti5", "mean": 4.87, "tensor": [[3.03, 0, 0.9], [0, 5.07, 0], [0.26, 0, 6.51]]}, {"site": "Ti6", "mean": 5.54, "tensor": [[5.24, 0, -0.51], [0, 5.99, 0], [0.38, 0, 5.4]]}, {"site": "O1", "mean": -2.65, "tensor": [[-1.46, 0, -0.05], [0, -4.28, 0], [-0.07, 0, -2.23]]}, {"site": "O2", "mean": -2.96, "tensor": [[-1.91, 0, -0.26], [0, -4.95, 0], [-0.12, 0, -2.02]]}, {"site": "O3", "mean": -2.95, "tensor": [[-4.25, 0, 3.17], [0, -1.42, 0], [1.45, 0, -3.18]]}, {"site": "O4", "mean": -2.44, "tensor": [[-1.97, 0, 0.38], [0, -1.43, 0], [0.6, 0, -3.91]]}, {"site": "O5", "mean": -2.59, "tensor": [[-2.44, 0, -1.36], [0, -1.51, 0], [-1.07, 0, -3.83]]}, {"site": "O6", "mean": -2.57, "tensor": [[-2.45, 0, -1.12], [0, -1.57, 0], [-0.93, 0, -3.69]]}, {"site": "O7", "mean": -2.53, "tensor": [[-1.82, 0, 0.06], [0, -1.29, 0], [0.1, 0, -4.49]]}, {"site": "O8", "mean": -2.84, "tensor": [[-3.44, 0, 2.05], [0, -1.57, 0], [1.88, 0, -3.5]]}, {"site": "O9", "mean": -2.84, "tensor": [[-1.67, 0, -0.02], [0, -4.72, 0], [0.15, 0, -2.13]]}, {"site": "O10", "mean": -2.63, "tensor": [[-1.75, 0, 0.01], [0, -4.02, 0], [-0.14, 0, -2.14]]}, {"site": "O11", "mean": -2.91, "tensor": [[-2.44, 0, -0.91], [0, -4.47, 0], [-0.89, 0, -1.81]]}, {"site": "N1", "mean": -3.8, "tensor": [[-3.05, 0, -1.12], [0, -6.27, 0], [-1.07, 0, -2.09]]}, {"site": "N2", "mean": -3.6, "tensor": [[-6.67, 0, -2.42], [0, -1.41, 0], [-1.77, 0, -2.72]]}], "infrared_active_frequencies_cm-1": [80, 83, 88, 91, 103, 118, 137, 142, 153, 157, 161, 183, 199, 208, 209, 221, 231, 233, 240, 251, 259, 264, 268, 274, 278, 286, 290, 290, 293, 304, 315, 331, 340, 350, 360, 376, 396, 413, 429, 432, 436, 459, 474, 477, 482, 503, 522, 535, 553, 576, 600, 620, 650, 650, 687, 697, 758, 811, 833, 1001], "permittivity_that_each_adds": [5.92, 0.09, 0.01, 0.23, 1.38, 4.17, 0.62, 0.08, 0.02, 0.01, 0.06, 0.0, 0.0, 0.16, 0.32, 1.07, 1.78, 0.07, 1.25, 0.23, 0.51, 0.31, 1.62, 0.05, 0.06, 0.03, 0.01, 0.31, 0.0, 0.35, 1.21, 0.47, 0.34, 0.25, 0.02, 0.16, 0.01, 0.08, 1.91, 0.02, 0.01, 0.02, 0.24, 0.01, 0.0, 0.2, 0.27, 0.7, 0.0, 0.13, 0.97, 0.01, 0.01, 0.02, 0.14, 0.48, 0.06, 0.03, 0.01, 0.07], "other_optical_frequencies_cm-1": [], "highest_polar_longitudinal_frequency_cm-1": 1039}, "structure": {"cell": {"a": 15.09, "b": 3.804, "c": 9.232, "beta": 97.84}, "sites": [["Sr", "2a", 0, 0, 0], ["Sr", "2a", 0.0973, 0, 0.5472], ["Ti", "2a", 0.306, 0, 0.9872], ["Ti", "2a", 0.3886, 0, 0.3228], ["Ti", "2a", 0.4341, 0, 0.6767], ["Ti", "2a", 0.6653, 0, 0.8557], ["Ti", "2a", 0.7186, 0, 0.2009], ["Ti", "2a", 0.7861, 0, 0.5291], ["O", "2a", 0.254, 0, 0.1914], ["O", "2a", 0.3078, 0, 0.5144], ["O", "2a", 0.3906, 0, 0.8605], ["O", "2a", 0.4324, 0, 0.154], ["O", "2a", 0.4827, 0, 0.468], ["O", "2a", 0.6211, 0, 0.0627], ["O", "2a", 0.6782, 0, 0.3776], ["O", "2a", 0.7126, 0, 0.6633], ["O", "2a", 0.7978, 0, 0.0189], ["O", "2a", 0.8502, 0, 0.3335], ["O", "2a", 0.9074, 0, 0.645], ["N", "2a", 0.1949, 0, 0.8733], ["N", "2a", 0.5496, 0, 0.7603]], "relaxed_in": "r²SCAN", "starting_structure": "a calculated one from the Materials Project"}, "ground_state": {"method": "r²SCAN", "program": "dft", "energy_above_hull_meV_per_atom": 41, "magnetic_order": "none"}, "notes_on_the_results": {"notes": ["The k-mesh may be coarse for the vibrations. It wasn't refined further, since a small error in their forces would change the static permittivity by under 4%.", "Of the 28.5 that the ions add to the mean permittivity, 5.92 comes from the vibration at 80 cm⁻¹ (kinetic energy 68% Sr, 14% Ti and 14% O) and 4.17 from that at 118 cm⁻¹ (64% Sr, 22% O and 13% Ti). The polar vibrations' mean frequency, weighted by what each adds and taken over inverse squares, is 132 cm⁻¹.", "The lowest optical vibration's kinetic energy is 68% Sr, 14% Ti and 14% O, and the highest one's 69% N, 21% O and 10% Ti."], "on_the_method": {"known_error": "In our tests against measurements, in r²SCAN, electronic permittivities over 5, in transition metals' compounds, were typically 16% too high (12 crystals), and static ones from 20 to 40 were 16% off (20, mostly measured at room temperature)."}}, "run_times": {"this_property": ["r²SCAN DFPT Γ-point phonons, permittivity and Born charges with their ground state (21 atoms, 60 k-points, further k-points of its own for the field's response): 2.5 min on 16 vCPUs (Intel Xeon)."]}}